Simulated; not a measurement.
{"fragment": "Cl", "formula": "Cl", "face": "tetragonal WSi₂(112)", "about": "Part of a network of reactions for the thermal atomic layer deposition of WSi2 on itself. The slab was cut from the crystal at rev-vdW-DF2's lattice (a = 3.226, c = 7.858 Å), and is 8.4 Å thick, with its lowest 57% of atoms held and Si outermost. In rev-vdW-DF2 it had the lowest surface energy of 19 endings of 9 low-index faces that aren't polar, each in its smallest cell, at chemical potentials midway between those of the film's equilibria with its two neighbouring solids. In rev-vdW-DF2's tests of this slab with Cl, CO and an adatom, a finer k-mesh than the energies' moved an energy of adsorption by up to 0.005 eV (0.3%), a wider cell (where the site was the same) by 0.04 eV (2.4%), and more held layers by 0.09 eV (5.5%), where the percentages are of those energies' mean size. Its outer atoms shift off their symmetric places, in patterns that lie within 0.02 eV a cell of one another. The film is taken to be this form of the crystal, though it may grow in another, or be amorphous.", "method": "Plane-wave PAW DFT. rev-vdW-DF2 made the structures and vibrations, from starts that learned potentials proposed, and r²SCAN+rVV10, optB88-vdW and RPBE are single points on those structures. optB88-vdW is close kin to rev-vdW-DF2, so their agreement shows little, and RPBE has no dispersion, so it binds large fragments too weakly. A star marks what is adsorbed. Each fragment is alone in its cell on a clean face, where a film that grows is crowded and rough. Energies are electronic, with no zero-point energy unless they say so. The slab is W24Si60, with its lowest 48 atoms held, in a cell of 1.24 nm² by 25 Å, with a dipole correction. Its k-mesh is 2×2 shifted for structures and 3×3 for energies, which are extrapolated from a Gaussian smearing of 0.2 eV. Each energy had a search for lower electronic states. rev-vdW-DF2's also tested for a magnet, and the other methods have spin only where it found one. Free molecules and solids were relaxed in rev-vdW-DF2 too, in cells and meshes of their own, and each method has one cutoff for them and the slab. Atoms count as bonded within 1.22 times the sum of their covalent radii plus 0.1 Å, and hollows of different stacking aren't told apart. Wavenumbers are with the slab held still, so by the reduced mass the stretch of a bond to one of its atoms is too low, by up to about half where that atom is much the lighter.", "search": "The learned potential PET-MAD relaxed 32 starts, which were made by docking it at random sites. Another learned potential relaxed 48 more starts. DFT relaxed 2 of the proposed structures.", "known_errors": ["Against 9 binding energies of H, O and small molecules on Ru, Rh and Ir, derived from measurements, the mean absolute error was 0.33 eV (29% of the mean size) in rev-vdW-DF2, 0.49 (43%) in r²SCAN+rVV10, 0.33 (29%) in optB88-vdW and 0.29 (25%) in RPBE. In rev-vdW-DF2, all of them were too strong. RPBE's error is mostly that of NH₃ and two alkanes, which it binds too weakly or not at all. In rev-vdW-DF2, 7 differences between them of over 0.2 eV (0.61 on average) were 25% off, and 100% had the right sign. So rev-vdW-DF2 missed our pass mark (0.2 eV and 25%, with differences under 50% off and 85% right in sign). Trends between faces are barely tested. No measured case had a halogen, a precursor or a large ligand, or was on Mo or a compound.", "A random 75 early fragments were searched again, about three times as hard and from another seed. In rev-vdW-DF2 that found a state over 0.1 eV lower (3% of a mean formation energy) in 6 of them, by at most 0.8 eV. The larger ones among them had had about 50 to 65 starts on PET-MAD, where later ones have 112."], "adsorption_energy_eV": {"reaction": "Cl(g) → Cl*", "unpaired_electrons_in_the_gas": 1, "rev-vdW-DF2": -3.82, "r²SCAN+rVV10": -3.93, "optB88-vdW": -3.8, "RPBE": -3.49, "range": "0.44 eV, 12% of their mean size (0.13 eV without RPBE)", "signs": "agree"}, "formation_energy_eV": {"reaction": "HCl(g) → Cl* + 0.5 H2(g)", "rev-vdW-DF2": -1.54, "r²SCAN+rVV10": -1.66, "optB88-vdW": -1.6, "RPBE": -1.29, "range": "0.37 eV, 24% of their mean size (0.12 eV without RPBE)", "signs": "agree"}, "desorption": {"about": "Whole, by detailed balance with an ideal gas, assuming that every collision sticks with no barrier, on 15 sites a nm². It may react sooner. The adsorbate's atoms vibrate harmonically on a rigid slab, with imaginary modes and those under 50 cm⁻¹ raised to that, which understates the entropy of what is loosely bound.", "°C": [200, 300, 400], "rev-vdW-DF2_zero_point_change_on_adsorbing_eV": 0.03, "free_energy_of_adsorption_at_10_Pa_eV": {"rev-vdW-DF2": [-2.84, -2.64, -2.44], "r²SCAN+rVV10": [-2.95, -2.75, -2.55], "optB88-vdW": [-2.82, -2.62, -2.42], "RPBE": [-2.51, -2.31, -2.11]}, "log10_rate_constant_per_s": {"rev-vdW-DF2": [-26.1, -19.1, -14.2], "r²SCAN+rVV10": [-27.3, -20.1, -15.0], "optB88-vdW": [-25.9, -18.9, -14.0], "RPBE": [-22.6, -16.2, -11.7], "range": [4.7, 3.9, 3.3], "range_without_RPBE": [1.4, 1.2, 1.0]}}, "in_rev-vdW-DF2": {"bonded": "Cl to 1 Si", "bonds_to_the_slab_Å": {"Cl1–Si(s)": [2.1]}, "bader_charge_e": -0.74, "work_function_eV": {"clean": 4.63, "with_it": 4.85}, "largest_move_of_a_slab_atom_Å": 0.09, "wavenumbers_cm-1": "70 79 314", "poses_and_their_eV_above_it_on_the_structures_mesh": [["Cl to 1 Si", 0.0], ["Cl to 1 Si", 0.73]], "structure_Å": "Cl1 0.00 0.00 2.19; Si(s) 0.07 -0.03 0.09"}, "run_times": ["a search for a fragment's poses with the learned potential PET-MAD (85 atoms): 104 s on 16 vCPUs (AMD EPYC).", "relaxations with a learned potential, and not DFT (85 atoms): 4 s on one shared H100.", "rev-vdW-DF2 relaxation of a slab, 3 runs (84 to 85 atoms): 26 to 91 s each on 16 vCPUs (AMD EPYC).", "rev-vdW-DF2 single point on a slab, with a search for lower electronic states, 3 runs (84 to 85 atoms): 16 to 304 s each on 16 vCPUs (AMD EPYC).", "r²SCAN+rVV10 single point on a slab, with a search for lower electronic states, 2 runs (84 to 85 atoms): 82 to 139 s each on 16 vCPUs (AMD EPYC).", "optB88-vdW single point on a slab, with a search for lower electronic states, 2 runs (84 to 85 atoms): 29 to 41 s each on 16 vCPUs (AMD EPYC).", "RPBE single point on a slab, with a search for lower electronic states, 2 runs (84 to 85 atoms): 19 to 31 s each on 16 vCPUs (AMD EPYC).", "rev-vdW-DF2 force constants of an adsorbate by finite differences in the DFT code (85 atoms): 86 s on 16 vCPUs (AMD EPYC)."]}